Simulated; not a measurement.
{"formula": "PtAuZn", "space_group": "Amm2", "property": "Mössbauer parameters", "of": {"nucleus": "197Au"}, "method": {"name": "r²SCAN", "program": "our DFT code", "known_error": "Those of linear gold(I) were 11 to 38% too small, and those of square-planar gold(III) up to 1.9 mm/s off, most of all where the measured one is near zero."}, "notes": ["Spin–orbit coupling is left out, which can move the gradients at and beside Pt and Au. In our tests it moved some heavy elements' by next to nothing, and Bi's in Bi₂Se₃ by over half."], "structure": {"cell": {"a": 3.787, "b": 4.065, "c": 11.994}, "sites": [["Pt", "2a", 0, 0, 0], ["Pt", "2a", 0, 0, 0.3257], ["Au", "2a", 0, 0, 0.6547], ["Au", "2b", 0.5, 0, 0.8282], ["Zn", "2b", 0.5, 0, 0.1609], ["Zn", "2b", 0.5, 0, 0.4842]], "relaxed_in": "r²SCAN", "starting_structure": "a calculated one from the Alexandria database"}, "values": {"sites": {"Au1": {"isomer_shift_mm_per_s": null, "quadrupole_splitting_mm_per_s": 2.35, "Vzz_1e21_V_per_m2": 22.0, "asymmetry": 0.18, "Vzz_axis": "along a"}, "Au2": {"isomer_shift_mm_per_s": null, "quadrupole_splitting_mm_per_s": 1.44, "Vzz_1e21_V_per_m2": 12.4, "asymmetry": 0.76, "Vzz_axis": "along c"}}}, "ground_state": {"method": "r²SCAN", "program": "our DFT code", "energy_above_hull_meV_per_atom": 83, "magnetic_order": "none"}, "repeats": [{"of": "a Mössbauer calculation", "report": ["Where the record gives no value, any figure that this repeat has for it isn't a value either.", "Mössbauer parameters of ¹⁹⁷Au, by VASP in r²SCAN, for the crystal at rest and without moments. Every atom is held where it was in our DFT code's calculation of the quadrupole splitting.", "Au1: quadrupole splitting +2.45 mm/s, from Vzz = +23.0 along a and η = 0.16.", "Au2: quadrupole splitting +1.50 mm/s, from Vzz = +13.1 along c and η = 0.70.", "The isomer shift isn't repeated, since VASP gives no density at a nucleus.", "Vzz is in 10²¹ V/m², and the splitting is for Q = +547 mb.", "Spin–orbit coupling is left out, which can move the gradients at and beside Pt and Au.", "The number of sites follows from the structure, which the repeat holds, so it isn't checked.", "In our repeats of about 150 crystals, VASP's gradients of over 10²¹ V/m² at Os to Hg differed in size from those of our DFT code by a median 19%, and were the larger four times in five."]}], "notes_on_the_results": {"notes": ["The parameters are for atoms at rest. Velocities are for the γ ray of 77.3 keV. The splitting has the sign of eQVzz, for the ground level's tabulated quadrupole moment Q of +547 mb (Stone, IAEA, INDC(NDS)-0833, 2021). A site's number counts its element's sites in the structure's order.", "At Au1 the isomer shift comes out as +1.18 mm/s.", "At Au2 the isomer shift comes out as +0.69 mm/s.", "By Löwdin's projections in our DFT code, Au1's d orbitals hold 9.74 electrons, and dxy + dx²−y² − (dxz + dyz)/2 − dz² is −0.03, with z along the axis of Vzz; Au2's d orbitals hold 9.72 electrons, and dxy + dx²−y² − (dxz + dyz)/2 − dz² is −0.03, with z along the axis of Vzz. These counts move charge from anions to cations, so they compare only between sites with like neighbours, and to about 0.03 electron. A positive imbalance makes Vzz more positive, but uneven p orbitals, which aren't counted, often outweigh it.", "The isomer shift is against a source in Pt, from the density at the nucleus by a straight line that is fitted to the measured shifts of 12 sites. It misses those by nearly a fifth of their range, so the shift isn't given as a value."]}, "run_times": {"this_property": ["Our DFT code, r²SCAN single point with electric field gradients (6 atoms, 4,200 k-points): 2.7 min on 4 vCPUs (Intel Xeon).", "Our DFT code, r²SCAN single point with electric field gradients on a coarser k-mesh as a check (6 atoms, 2,080 k-points): 69 s on 4 vCPUs (Intel Xeon).", "Our DFT code, r²SCAN single point (6 atoms, 972 k-points): 52 s on 4 vCPUs (Intel Xeon).", "Together these used 19 vCPU-minutes."]}}